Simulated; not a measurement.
{"material": "amorphous Zn₃₇Sn₃₄Ga₂₉ oxide", "family": "amorphous oxide semiconductors", "design": {"base": "Zn", "second": "Ga", "second_percent": 29, "third": "Sn", "third_percent": 34, "fourth": null, "fourth_percent": 0}, "nominal_atomic_percent": {"Ga": 11.67, "O": 59.76, "Sn": 13.68, "Zn": 14.89}, "method": "One cell of this glass, which learned potentials quenched from the melt and DFT then relaxed. One cell's values scatter about the glass's. Springs kept the hot anions from pairing. So fast a quench leaves more disorder than a real glass has, and the composition may really crystallise or unmix. VASP then calculated the cells in r²SCAN+rVV10 at one k-point, without spin. A cell counts as relaxed if no force is over 0.15 eV/Å. A learned potential proposes how the ions follow a strain or a field, and directions in which it slides are pinned. That can leave one cell's modulus a fifth too high. The moduli are Voigt's averages, an upper bound. Neighbours are counted within 1.32 times the cation's usual distance to its three nearest anions, and their means are over the cations. The mean bond length averages each kind of bond's median. The formation energy is from the elements' crystals and molecules, whose runs had their own cutoff and k-meshes, with no correction. The electrons' responses are plain r²SCAN's. ε∞ is from our DFT code, by perturbation theory on a 3×3×3 mesh, with the cells as VASP had relaxed them. The ions' part of κ is VASP's, with Born charges from a finite field at one k-point. The spectrum is VASP's, of independent electrons on a 3×3×3 mesh, with the empty bands raised by HSE06's shift. Tauc's line is fitted where α is 30,000 to 200,000 per cm, and no gap is given where it ends well below the cells' lowest transitions. The index is at 633 nm, from our DFT code's ε∞, with that spectrum's dispersion.", "check_against_measurements": {"summary": "Against measurements on dense films and bulk glasses of oxides and oxynitrides, this method's mean error, and its root-mean-square error in a change, were: density 1% low and 5% (45 cases); Young's modulus 18% low and 21% (29 cases); index 1% high and 3% (34 cases); dielectric constant κ 3% low and 37% (76 cases); Tauc gap 13% low and 23% (31 cases, and 1 with no value). Over amorphous materials of all sorts, they were 1% high and 2% for 50 bond lengths, and 1% high and 13% for 53 coordination numbers. No formation energy or thermal conductivity was compared. Those cases had ε∞ from VASP's finite field at one k-point, so the index and κ with our DFT code's ε∞ haven't been compared with measurements.", "properties": {"density": {"bar": "met", "least_change_taken_as_resolved": "12%"}, "Young's modulus": {"bar": "missed, with an error in a change of 21% (23% among films), against a bar of 11% and 64% for predicting no change", "least_change_taken_as_resolved": "26%"}, "refractive index": {"bar": "missed, with an error in a change of 4.1% among films, against a bar of 3.5% and 19% for predicting no change", "least_change_taken_as_resolved": "7%"}, "dielectric constant κ": {"bar": "missed, with an error in a change of 37% (45% among films), against a bar of 15% and 90% for predicting no change", "least_change_taken_as_resolved": "57%"}, "mean bond length": {"bar": "missed, with an error in a change of 2.7% among films, against a bar of 2% and 22% for predicting no change", "least_change_taken_as_resolved": "4%"}, "mean coordination number": {"bar": "missed, with an error in a change of 13% (15% among films), against a bar of 10% and 69% for predicting no change", "least_change_taken_as_resolved": "17%"}}}, "atoms_in_the_cell": {"Ga": 12, "O": 61, "Sn": 14, "Zn": 15}, "density_g_per_cm3": 6.162, "youngs_modulus_gpa": 121.008, "mean_coordination": 5.049, "mean_bond_length_angstrom": 2.005, "formation_energy_ev_per_atom": -1.796, "static_dielectric_constant": 15.19, "refractive_index": 2.09, "bulk_modulus_gpa": 115.783, "shear_modulus_gpa": 45.636, "electronic_dielectric_constant": 4.163, "hse06_gap_between_levels_at_gamma_ev": 2.082, "failures": [], "structure_from_the_learned_potential": {"cubic_cell_side_angstrom": 10.626, "positions_angstrom": {"Ga": [[7.168, 9.887, 2.207], [7.466, 5.072, 10.324], [1.132, 3.774, 6.627], [6.541, 9.733, 7.428], [9.602, 0.397, 0.49], [1.68, 1.656, 4.721], [4.064, 2.059, 2.991], [3.51, 6.444, 5.128], [10.236, 8.978, 2.594], [1.423, 6.603, 7.567], [1.963, 4.156, 10.617], [9.272, 4.006, 4.556]], "O": [[7.924, 0.298, 3.665], [8.371, 7.262, 7.427], [8.014, 4.898, 5.584], [5.799, 8.079, 7.014], [10.269, 8.795, 4.414], [0.572, 4.554, 9.561], [9.376, 3.024, 2.948], [8.377, 4.376, 8.614], [0.69, 7.851, 1.646], [6.067, 9.017, 0.862], [3.697, 8.308, 5.284], [4.897, 10.548, 7.229], [6.515, 3.404, 10.471], [8.874, 3.969, 0.546], [9.793, 5.662, 3.532], [10.056, 9.925, 7.153], [2.131, 2.194, 3.012], [5.913, 9.074, 3.417], [0.221, 5.359, 6.993], [2.476, 7.081, 10.613], [6.853, 5.791, 2.146], [0.09, 2.54, 7.647], [2.107, 6.197, 3.914], [1.24, 7.64, 6.056], [8.506, 8.572, 2.16], [7.745, 7.551, 4.734], [0.566, 3.583, 4.857], [10.621, 1.829, 0.1], [2.525, 2.38, 6.227], [8.515, 1.573, 8.741], [6.06, 6.384, 10.006], [8.559, 2.391, 5.564], [5.27, 6.008, 4.682], [7.41, 9.61, 9.015], [0.07, 0.833, 5.208], [5.729, 5.124, 7.228], [7.596, 0.037, 6.219], [1.479, 4.874, 1.679], [3.493, 8.525, 2.17], [8.596, 6.595, 10.304], [4.028, 3.667, 4.255], [2.267, 10.036, 7.382], [4.613, 3.264, 1.73], [2.218, 10.132, 0.048], [4.074, 2.768, 8.263], [2.638, 2.45, 0.064], [3.62, 4.752, 9.999], [6.003, 2.574, 6.353], [2.289, 10.449, 4.516], [4.353, 8.678, 9.395], [3.207, 6.976, 7.88], [4.876, 0.951, 4.342], [3.912, 0.4, 2.063], [7.836, 0.732, 1.007], [0.389, 7.55, 8.778], [6.682, 3.003, 3.349], [5.12, 0.895, 10.16], [2.824, 5.047, 6.285], [9.928, 9.496, 10.195], [10.587, 0.106, 2.116], [4.269, 6.014, 2.017]], "Sn": [[3.891, 8.815, 7.297], [4.23, 9.897, 0.404], [2.423, 6.772, 2.003], [4.192, 6.601, 9.614], [1.05, 8.547, 10.356], [9.386, 1.163, 6.928], [9.78, 3.133, 9.442], [0.95, 9.596, 5.842], [4.052, 9.733, 3.761], [4.368, 3.742, 6.472], [6.767, 1.571, 4.824], [4.59, 2.902, 10.275], [6.894, 6.523, 6.191], [5.442, 4.658, 3.053]], "Zn": [[8.216, 6.758, 3.059], [10.128, 4.595, 1.851], [8.301, 9.301, 4.921], [0.133, 6.669, 4.833], [7.349, 3.797, 7.104], [2.008, 4.176, 3.556], [9.444, 6.051, 8.521], [1.685, 1.17, 1.166], [7.25, 7.977, 10.185], [7.013, 0.816, 9.776], [9.694, 1.238, 3.492], [3.34, 1.112, 7.622], [5.588, 7.48, 2.203], [7.696, 2.769, 1.643], [9.198, 8.738, 8.423]]}}, "structure_relaxed_by_dft": {"cubic_cell_side_angstrom": 10.628, "positions_angstrom": {"Ga": [[7.164, 9.892, 2.197], [7.474, 5.08, 10.347], [1.128, 3.783, 6.625], [6.555, 9.734, 7.44], [9.605, 0.4, 0.486], [1.678, 1.659, 4.73], [4.065, 2.059, 2.997], [3.491, 6.453, 5.15], [10.242, 8.974, 2.596], [1.428, 6.582, 7.556], [1.962, 4.164, 10.604], [9.264, 4.004, 4.564]], "O": [[7.922, 0.301, 3.662], [8.368, 7.277, 7.416], [7.982, 4.89, 5.588], [5.803, 8.08, 7.022], [10.262, 8.789, 4.426], [0.592, 4.561, 9.5], [9.376, 3.02, 2.944], [8.373, 4.387, 8.62], [0.697, 7.845, 1.642], [6.059, 9.012, 0.86], [3.718, 8.322, 5.287], [4.909, 10.562, 7.238], [6.526, 3.389, 10.481], [8.891, 3.977, 0.542], [9.789, 5.656, 3.539], [10.087, 9.94, 7.189], [2.13, 2.189, 3.011], [5.911, 9.082, 3.417], [0.186, 5.382, 6.936], [2.501, 7.079, 10.616], [6.862, 5.772, 2.133], [0.082, 2.549, 7.64], [2.101, 6.189, 3.918], [1.279, 7.645, 6.049], [8.505, 8.572, 2.155], [7.727, 7.546, 4.723], [0.567, 3.564, 4.85], [10.625, 1.839, 0.087], [2.534, 2.377, 6.237], [8.512, 1.586, 8.734], [6.073, 6.387, 10.019], [8.565, 2.396, 5.568], [5.259, 6.006, 4.693], [7.421, 9.622, 9.036], [0.063, 0.826, 5.212], [5.702, 5.136, 7.245], [7.612, 0.037, 6.221], [1.478, 4.879, 1.668], [3.482, 8.525, 2.184], [8.615, 6.609, 10.302], [4.021, 3.67, 4.271], [2.272, 10.04, 7.386], [4.623, 3.268, 1.734], [2.221, 10.132, 0.047], [4.09, 2.768, 8.273], [2.639, 2.452, 0.07], [3.63, 4.754, 9.994], [6.005, 2.584, 6.352], [2.285, 10.445, 4.518], [4.351, 8.681, 9.393], [3.222, 6.978, 7.862], [4.885, 0.946, 4.35], [3.925, 0.396, 2.064], [7.834, 0.739, 1.006], [0.405, 7.548, 8.769], [6.685, 3.009, 3.361], [5.113, 0.901, 10.169], [2.793, 5.041, 6.318], [9.945, 9.492, 10.203], [10.598, 0.109, 2.116], [4.275, 6.012, 2.024]], "Sn": [[3.898, 8.829, 7.298], [4.231, 9.902, 0.398], [2.428, 6.77, 2.007], [4.21, 6.599, 9.59], [1.065, 8.538, 10.353], [9.39, 1.16, 6.927], [9.78, 3.143, 9.436], [0.946, 9.597, 5.847], [4.049, 9.736, 3.763], [4.36, 3.735, 6.482], [6.773, 1.572, 4.832], [4.591, 2.906, 10.283], [6.883, 6.524, 6.189], [5.441, 4.66, 3.062]], "Zn": [[8.218, 6.758, 3.05], [10.138, 4.587, 1.864], [8.282, 9.297, 4.906], [0.124, 6.657, 4.86], [7.337, 3.795, 7.129], [1.999, 4.172, 3.549], [9.442, 6.063, 8.508], [1.684, 1.17, 1.172], [7.262, 7.985, 10.188], [7.005, 0.844, 9.771], [9.698, 1.235, 3.49], [3.343, 1.11, 7.636], [5.588, 7.481, 2.207], [7.692, 2.774, 1.644], [9.208, 8.741, 8.434]]}}, "run_times": ["r²SCAN response to a field in our DFT code, 4 runs (102 to 104 atoms): 27 to 35 s each on one H100."]}